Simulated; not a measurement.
{"formula": "Ba2ZrS4", "space_group": "I4/mmm", "property": "electric field gradients and quadrupole couplings", "method": {"name": "r²SCAN+rVV10", "program": "dft", "known_error": "In our tests on 74 crystals, 83 quadrupole couplings of various elements lay typically 10% from the measured ones, and within 25% four times in five, though small ones can be far off."}, "notes": ["The gradients are for atoms at rest. Vzz is the tensor's principal value of largest size. A coupling is the size of eQVzz/h, for the isotope's tabulated quadrupole moment Q (Stone, IAEA, INDC(NDS)-0833, 2021). A site's number counts its element's sites in the structure's order."], "caution": "Some of these results are doubtful; see the notes after them.", "structure": {"cell": {"a": 4.96, "c": 15.76}, "sites": [["Ba", "4e", 0, 0, 0.3582], ["Zr", "2a", 0, 0, 0], ["S", "4c", 0, 0.5, 0], ["S", "4e", 0, 0, 0.1636]], "relaxed_in": "r²SCAN+rVV10", "starting_structure": "a calculated one from the Materials Project"}, "values": {"sites": {"Ba": {"Vzz_1e21_V_per_m2": -4.96, "asymmetry": 0.0, "isotope": "137Ba", "quadrupole_coupling_size_MHz": 28.3, "highest_NQR_line_MHz": 14.1}, "Zr": {"Vzz_1e21_V_per_m2": -0.73, "asymmetry": 0.0, "isotope": "91Zr", "quadrupole_coupling_size_MHz": 3.1, "highest_NQR_line_MHz": 0.931}, "S1": {"Vzz_1e21_V_per_m2": -0.99, "asymmetry": 0.98, "isotope": "33S", "quadrupole_coupling_size_MHz": 1.66, "highest_NQR_line_MHz": 0.955}, "S2": {"Vzz_1e21_V_per_m2": -0.91, "asymmetry": 0.0, "Vzz_axis": "along c (towards a neighbouring Zr)", "isotope": "33S", "quadrupole_coupling_size_MHz": 1.53, "highest_NQR_line_MHz": 0.765}}}, "ground_state": {"method": "r²SCAN+rVV10", "program": "dft", "energy_above_hull_meV_per_atom": 0, "magnetic_order": "none"}, "notes_on_the_results": {"notes": ["By Löwdin's projections, S1's p orbital along the axis of Vzz holds 1.62 electrons, and the two across it 1.57 each on average; S2's p orbital along the axis of Vzz holds 1.58 electrons, and the two across it 1.62 each on average. These counts move charge from anions to cations, so they compare only between sites with like neighbours, and to about 0.03 electron. So small an imbalance says little about the gradient.", "Where the asymmetry is near 1, Vzz's sign and axis say little.", "The remaining notes are on the crystal's structure and ground state.", "At its size, the gap in r²SCAN+rVV10 is typically 20 to 40% too narrow, by our tests, and can be under half the real one."]}, "run_times": {"this_property": ["r²SCAN+rVV10 single point with electric field gradients (7 atoms, 243 k-points): 8 s on 4 vCPUs (AMD EPYC).", "r²SCAN+rVV10 single point (7 atoms, 243 k-points): 9 s on 4 vCPUs (AMD EPYC).", "Together these used 68 vCPU-seconds."]}}